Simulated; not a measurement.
{"formula": "ZrSnS3", "space_group": "Pnma", "property": "electronic permittivity and Born charges", "method": {"name": "HSE06 perturbation theory, with the ions held, on the structure from r²SCAN+rVV10", "program": "dft", "known_error": "In our tests of HSE06 on 19 crystals without moments, the electronic permittivity was typically 2% from the measured one, and at worst 35% too low."}, "notes": ["Those differ slightly, which adds to the error of any difference between the runs, and can by itself fail a check.", "The indices and the reflectance, at normal incidence, hold well below the gap and above the vibrations, and the polarisability is by Clausius and Mossotti's relation. A single permittivity is a mean over directions, and the single index and the reflectance follow from the mean electronic permittivity. The principal indices are listed lowest first, and the birefringence is their spread.", "Tensors have x along a and y in the plane of a and b, and a Born tensor is that of the atom at its site's listed position, with a row for each direction of the field. An element's sites are numbered in the structure's order.", "The structure's stability wasn't tested in HSE06.", "The values leave out spin–orbit coupling.", "The remaining notes are on the crystal's structure and ground state.", "The gap in r²SCAN+rVV10 is typically 20 to 30% too narrow, by our tests."], "caution": "Some of these results are doubtful; see the notes after them.", "values": {"electronic_permittivity": 7.93, "refractive_index": 2.82, "principal_refractive_indices": [2.723, 2.778, 2.944], "birefringence": 0.221, "reflectance_below_the_gap": 0.227, "electronic_polarisability_Å3_per_formula_unit": 20.0, "electronic_permittivity_tensor": [[7.72, 0, 0], [0, 8.67, 0], [0, 0, 7.41]], "born_charges_e": [{"site": "Zr", "mean": 4.88, "tensor": [[4.8, 0, 1.22], [0, 6.64, 0], [1.36, 0, 3.19]]}, {"site": "Sn", "mean": 2.91, "tensor": [[2.58, 0, -0.38], [0, 3.01, 0], [-0.61, 0, 3.15]]}, {"site": "S1", "mean": -2.86, "tensor": [[-2.68, 0, -0.25], [0, -3.17, 0], [-0.64, 0, -2.73]]}, {"site": "S2", "mean": -2.65, "tensor": [[-2.42, 0, -0.45], [0, -3.79, 0], [0.42, 0, -1.72]]}, {"site": "S3", "mean": -2.28, "tensor": [[-2.28, 0, -0.78], [0, -2.69, 0], [-0.41, 0, -1.88]]}]}, "structure": {"cell": {"a": 9.303, "b": 3.728, "c": 13.83}, "sites": [["Zr", "4c", 0.1622, 0.25, 0.0484], ["Sn", "4c", 0.0445, 0.25, 0.6715], ["S", "4c", 0.0113, 0.25, 0.8921], ["S", "4c", 0.1702, 0.25, 0.4928], ["S", "4c", 0.2719, 0.25, 0.2167]], "relaxed_in": "r²SCAN+rVV10", "starting_structure": "a measured one from the Crystallography Open Database"}, "ground_state": {"method": "r²SCAN+rVV10", "program": "dft", "energy_above_hull_meV_per_atom": 0, "magnetic_order": "none"}, "notes_on_the_results": {"notes": ["The field's k-mesh was a little too coarse. So HSE06's response is corrected by two thirds of the change that r²SCAN shows from that mesh to a converged one, since HSE06's electronic permittivity changed by about that share in our tests. Uncorrected, the mean electronic permittivity is 7.76.", "Where the gap without exact exchange is narrow or closed, as it is here, HSE06's electronic permittivity can be far off."]}, "run_times": {"this_property": ["HSE06 single point (20 atoms, 20 k-points): 31 s on 16 vCPUs (AMD EPYC).", "HSE06 DFPT permittivity and Born charges with their ground state (20 atoms, 20 k-points): 29 min on 32 vCPUs (AMD EPYC).", "r²SCAN DFPT permittivity and Born charges with their ground state (20 atoms, 20 k-points): 89 s on 16 vCPUs (AMD EPYC).", "r²SCAN DFPT permittivity and Born charges with their ground state (20 atoms, 60 k-points, further k-points of its own for the field's response): 95 s on 16 vCPUs (AMD EPYC).", "Together these used 17 vCPU-hours."]}}